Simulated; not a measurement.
{"series": "Gases through monolayer 1H-MoSe₂ with one Mo vacancy", "what_changes": "the gas", "about": "These values are gathered from the members' own records, and the series may have further members that aren't given here. A pair of members is compared in the methods that have both. The methods disagree on it if two put it in opposite orders, each by more than any stated margin, and it's otherwise too close to tell if one is within that margin. Signs are counted likewise. A percentage is null where the mean size is within the margin. Agreement between methods doesn't show that they're right.", "quantities": [{"quantity": "the highest saddle on the lowest way through that was found, over the free gas and the empty sheet (negative where it's no barrier to a molecule that comes from the gas), in eV", "methods_and_checks": ["Plane-wave PAW DFT in VASP 6.6.1, on a neutral, free-standing sheet. r²SCAN+rVV10 (in TaS₂ and NbS₂, rev-vdW-DF2) relaxed the minima and paths, which the learned potential PET-MAD-S 1.6 proposed, and the other functionals are single points at its structures. Energies are static, with no zero-point terms. This kind missed four of its five marks against measurements, in r²SCAN+rVV10, one of them only for want of two rates. The barriers out of bilayer silica's cage for Ar, Kr and Xe are 1% under, 11% over and 22% over those that we infer from release temperatures on Ru (Zhong et al., Adv. Funct. Mater. 29, 1806583), so their rise from Ar to Xe is 57% too steep. Ten wells on graphene are 19% deeper in all than values scaled from graphite's, and neon's twice as deep. Three wells' heights are within 4%. Of twelve measured limits on rates through perfect sheets, ten are met, and for two we have no rate. We found no measured barrier for a known vacancy, boundary or hole, so those are unchecked. The search can miss a lower path or minimum. Eight random cases were searched again, harder and from another seed: seven gave the same within 2 meV, and one a top 16% higher. In cells 1.8 times as large, three cases on graphene and h-BN had tops and wells within 7%. The other functionals are at the main one's lattice constant, so part of their spread is strain. In graphene and h-BN, RPBE gains about 0.8 eV for each Å by which the sheet's bonds lengthen in all, which can be most of a low barrier, and rev-vdW-DF2 a third of that. On the chalcogenides that turns the relaxations' noise into up to 0.01 eV, or all of helium's well. "], "members": [{"member": "H₂", "note": "There is no barrier to give, as the learned potential found no way on which the gas came through whole and left the sheet's atoms in their places. DFT didn't test that. The search met a minimum in which the gas has broken, 0.35 eV under the free gas in r²SCAN+rVV10, which includes any change in the sheet's own form. The barrier to that wasn't calculated."}, {"member": "He", "note": "In r²SCAN+rVV10 the cell's moment at the top isn't that of the empty sheet and the free gas, so the top and any rate assume that the spin changes freely on the way.", "r²SCAN+rVV10": 1.56, "HSE06+D3(BJ)": 1.64, "rev-vdW-DF2": 1.37, "RPBE+D3(0)": 1.55}, {"member": "Ne", "note": "In r²SCAN+rVV10 the cell's moment at the top isn't that of the empty sheet and the free gas, so the top and any rate assume that the spin changes freely on the way. 1 of the proposed minima didn't relax in DFT, and could be lower.", "r²SCAN+rVV10": 2.35, "HSE06+D3(BJ)": 2.32, "rev-vdW-DF2": 2.28, "RPBE+D3(0)": 2.62}, {"member": "Ar", "note": "In r²SCAN+rVV10 the cell's moment at the top isn't that of the empty sheet and the free gas, so the top and any rate assume that the spin changes freely on the way.", "r²SCAN+rVV10": 3.94, "HSE06+D3(BJ)": 3.73, "rev-vdW-DF2": 3.76, "RPBE+D3(0)": 4.13}], "agreement": {"margin": 0.05, "all methods": {"on_each_member's_sign": {"agree": 3, "disagree": 0}, "on_each_pair's_order": {"agree": 3, "disagree": 0}}, "HSE06+D3(BJ) against r²SCAN+rVV10": {"on_each_member's_sign": {"agree": 3, "disagree": 0}, "on_each_pair's_order": {"agree": 3, "disagree": 0}, "mean_difference": -0.0533, "mean_absolute_difference_as_percent_of_the_mean_size": 4.1, "mean_absolute_difference_in_changes_between_members_as_percent_of_their_mean_size": 12.2}, "rev-vdW-DF2 against r²SCAN+rVV10": {"on_each_member's_sign": {"agree": 3, "disagree": 0}, "on_each_pair's_order": {"agree": 3, "disagree": 0}, "mean_difference": -0.147, "mean_absolute_difference_as_percent_of_the_mean_size": 5.6, "mean_absolute_difference_in_changes_between_members_as_percent_of_their_mean_size": 5.0}, "RPBE+D3(0) against r²SCAN+rVV10": {"on_each_member's_sign": {"agree": 3, "disagree": 0}, "on_each_pair's_order": {"agree": 3, "disagree": 0}, "mean_difference": 0.15, "mean_absolute_difference_as_percent_of_the_mean_size": 6.0, "mean_absolute_difference_in_changes_between_members_as_percent_of_their_mean_size": 11.8}}}, {"quantity": "the lowest unbonded minimum that was found at the opening before any hump of the way through, from above, over the free gas and the empty sheet (negative where it binds), in eV", "methods_and_checks": ["Plane-wave PAW DFT in VASP 6.6.1, on a neutral, free-standing sheet. r²SCAN+rVV10 (in TaS₂ and NbS₂, rev-vdW-DF2) relaxed the minima and paths, which the learned potential PET-MAD-S 1.6 proposed, and the other functionals are single points at its structures. Energies are static, with no zero-point terms. This kind missed four of its five marks against measurements, in r²SCAN+rVV10, one of them only for want of two rates. The barriers out of bilayer silica's cage for Ar, Kr and Xe are 1% under, 11% over and 22% over those that we infer from release temperatures on Ru (Zhong et al., Adv. Funct. Mater. 29, 1806583), so their rise from Ar to Xe is 57% too steep. Ten wells on graphene are 19% deeper in all than values scaled from graphite's, and neon's twice as deep. Three wells' heights are within 4%. Of twelve measured limits on rates through perfect sheets, ten are met, and for two we have no rate. We found no measured barrier for a known vacancy, boundary or hole, so those are unchecked. The search can miss a lower path or minimum. Eight random cases were searched again, harder and from another seed: seven gave the same within 2 meV, and one a top 16% higher. In cells 1.8 times as large, three cases on graphene and h-BN had tops and wells within 7%. The other functionals are at the main one's lattice constant, so part of their spread is strain. In graphene and h-BN, RPBE gains about 0.8 eV for each Å by which the sheet's bonds lengthen in all, which can be most of a low barrier, and rev-vdW-DF2 a third of that. On the chalcogenides that turns the relaxations' noise into up to 0.01 eV, or all of helium's well. "], "members": [{"member": "H₂", "r²SCAN+rVV10": -0.035, "HSE06+D3(BJ)": -0.064, "rev-vdW-DF2": -0.045, "RPBE+D3(0)": -0.059}, {"member": "He", "r²SCAN+rVV10": -0.009, "HSE06+D3(BJ)": -0.021, "rev-vdW-DF2": -0.015, "RPBE+D3(0)": -0.021}, {"member": "Ne", "r²SCAN+rVV10": -0.05, "HSE06+D3(BJ)": -0.044, "rev-vdW-DF2": -0.032, "RPBE+D3(0)": -0.036}, {"member": "Ar", "r²SCAN+rVV10": -0.089, "HSE06+D3(BJ)": -0.124, "rev-vdW-DF2": -0.085, "RPBE+D3(0)": -0.091}], "agreement": {"margin": 0.02, "all methods": {"on_each_member's_sign": {"agree": 3, "disagree": 0, "too_close_to_tell": 1}, "on_each_pair's_order": {"agree": 4, "disagree": 0, "too_close_to_tell": 2}}, "HSE06+D3(BJ) against r²SCAN+rVV10": {"on_each_member's_sign": {"agree": 3, "disagree": 0, "too_close_to_tell": 1}, "on_each_pair's_order": {"agree": 5, "disagree": 0, "too_close_to_tell": 1}, "mean_difference": -0.0175, "mean_absolute_difference_as_percent_of_the_mean_size": 44.8, "mean_absolute_difference_in_changes_between_members_as_percent_of_their_mean_size": 54.9}, "rev-vdW-DF2 against r²SCAN+rVV10": {"on_each_member's_sign": {"agree": 3, "disagree": 0, "too_close_to_tell": 1}, "on_each_pair's_order": {"agree": 4, "disagree": 0, "too_close_to_tell": 2}, "mean_difference": 0.0015, "mean_absolute_difference_as_percent_of_the_mean_size": 20.8, "mean_absolute_difference_in_changes_between_members_as_percent_of_their_mean_size": 36.9}, "RPBE+D3(0) against r²SCAN+rVV10": {"on_each_member's_sign": {"agree": 3, "disagree": 0, "too_close_to_tell": 1}, "on_each_pair's_order": {"agree": 4, "disagree": 0, "too_close_to_tell": 2}, "mean_difference": -0.006, "mean_absolute_difference_as_percent_of_the_mean_size": 28.4, "mean_absolute_difference_in_changes_between_members_as_percent_of_their_mean_size": 48.6}}}]}